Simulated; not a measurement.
{"formula": "Na3Cd2UO6", "space_group": "C2/m", "property": "effective masses", "method": {"name": "r²SCAN+U without spin–orbit coupling or phonons, as the bare bands' conductivity masses, averaged over each edge's carriers at 300 K", "program": "The DFT code and BoltzTraP2 26.3.1"}, "notes": ["A carrier's mass is the harmonic mean over directions.", "The distance to the next band is the least at one k-point, among the states within 0.1 eV of the edge.", "A density-of-states mass is that of one band with both spins which would hold as many carriers.", "The moments are held in their order, which a real crystal may have lost at 300 K. Another order, even of nearly the same energy, can halve or double a heavy mass.", "Values are capped at 50 mₑ. A heavier mass is only rough, and the interpolation's noise can make it far too light.", "These masses can depend strongly on the U, and with the same U two codes differed by a quarter in one of our tests. Real carriers in such a crystal may hop as small polarons, which are left out.", "In reality an actinide's 5f bands are much changed by spin–orbit coupling and by correlation, which are left out, so the figures for any edge that is made of them are only a rough guide.", "Coordinates of k are in the reciprocal axes of the conventional cell.", "The remaining notes are on the crystal's structure and ground state.", "The ground state's moments on uranium are the spins alone, without the orbital moments that spin–orbit coupling brings. The real moments on uranium, and their order, may be quite different, or they may vanish.", "In our tests on UO₂, CeO₂ and CeF₃, the gap in r²SCAN+U was about 1 to 3 eV too narrow (against the measured gaps in Chen and Kaltsoyannis, J. Phys. Chem. C 126, 11426, 2022; Lukens et al., Chemical Science, 2023; and Itoh et al., Journal of Luminescence, 2009).", "With spin–orbit coupling a gap in r²SCAN+U is usually too narrow, so it needn't be nearer the real one than the gap without.", "r²SCAN+U can choose the wrong magnetic order, or give one to a crystal that really has none."], "caution": "Some of these results are doubtful; see the notes after them.", "values": {"electron_mass_mₑ": 0.63, "electron_masses_by_direction_mₑ": {"at 9° from a": 0.58, "along b": 0.59, "at 9° from the normal to the ab plane": 0.72}, "electron_density_of_states_mass_mₑ": 0.5, "effective_density_of_conduction_states_at_300_K_per_cm3": 8.8e+18, "conduction_bottom_at": "Γ", "distance_to_the_next_conduction_band_of_its_spin_eV": 0.92, "distance_to_the_conduction_bottom_of_the_other_spin_eV": 0.02, "hole_mass_mₑ": "over 50", "hole_masses_by_direction_mₑ": {"at 12° from c": "over 50", "at 12° from the normal to the bc plane": "over 50", "along b": "over 50"}, "hole_density_of_states_mass_mₑ": 31, "effective_density_of_valence_states_at_300_K_per_cm3": 4.3e+21, "valence_top_at": "zone-boundary point k = (0.5, 0.5, 0)", "distance_to_the_next_valence_band_of_its_spin_eV": 1.06, "distance_to_the_valence_top_of_the_other_spin_eV": 1.05}, "structure": {"cell": {"a": 5.765, "b": 9.976, "c": 5.862, "beta": 109.18}, "sites": [["Na", "2a", 0, 0, 0], ["Na", "4g", 0, 0.3248, 0], ["Cd", "4h", 0, 0.1666, 0.5], ["U", "2d", 0, 0.5, 0.5], ["O", "4i", 0.2651, 0, 0.7224], ["O", "8j", 0.2309, 0.3442, 0.7262]], "relaxed_in": "r²SCAN+U (U = 1 eV on uranium)", "starting_structure": "a calculated one from the Alexandria database"}, "ground_state": {"method": "r²SCAN+U", "program": "dft", "energy_above_hull_meV_per_atom": 1, "magnetic_order": "ferromagnetic", "kind_of_order_is_decided_in_this_method": false}, "notes_on_the_results": {"notes": ["Holes, whose edge lies at the zone-boundary point k = (0.5, 0.5, 0): 430 mₑ at 12° from c, 760 at 12° from the normal to the bc plane and 860 along b, with a harmonic mean of 620. Their density-of-states mass, that of one band with both spins which would hold as many carriers as all their valleys do, is 30.8 mₑ. At the edge's own wavevector, the next band of its spin lies 1.20 eV lower. Among the states within 0.1 eV of the edge, that vertical distance falls to about 1.06 eV. The other spin's edge lies about 1.05 eV lower.", "The remaining notes are on the crystal's structure and ground state.", "The magnetic order is undecided, since the lowest states are too close to rank with confidence."], "on_the_method": {"known_error": "We have no test on magnets or on bands as narrow as its holes', whose masses depend strongly on the functional and the U, and whose real carriers often hop as small polarons."}}, "run_times": {"this_property": ["r²SCAN+U single point with band energies, 6 runs (12 atoms, 252 k-points, spin-polarised): from 42 s (bands at 102 k-points) to 71 s (bands at 320 k-points) on 16 vCPUs (Intel Xeon), summing to 5.6 min.", "BoltzTraP2, band interpolation and Boltzmann transport (12 atoms, 3 bands, 272 irreducible k-points): 7 s on 4 vCPUs (AMD EPYC).", "Together these used 90 vCPU-minutes."]}}